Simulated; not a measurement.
{"formula": "SrHg", "space_group": "Pm-3m", "property": "plasma frequency and Fermi velocity", "method": {"name": "r²SCAN", "program": "The DFT code and BoltzTraP2 26.3.1", "known_error": "In our tests on 28 metals, its plasma frequencies missed the measured ones by 13% in the median and were mostly too high, most of all in the magnets Fe and FeSn, at 1.7 and 2.6 times the measured."}, "notes": ["BoltzTraP2 interpolated the bands from 140 irreducible k-points. The sums over the Fermi surface are at 300 K, without spin–orbit coupling. The plasma frequency is Drude's, unscreened. All electrons are taken to have one mean free path λ, which isn't calculated. Correlations that make electrons heavier are left out."], "caution": "The crystal's structure or ground state is in some doubt; see the notes after the results.", "structure": {"cell": {"a": 3.969}, "sites": [["Sr", "1a", 0, 0, 0], ["Hg", "1b", 0.5, 0.5, 0.5]], "relaxed_in": "r²SCAN", "starting_structure": "a measured one from the Crystallography Open Database"}, "values": {"plasma_frequency_eV": 5.51, "rms_fermi_velocity_1e5_m_per_s": 7.61, "resistivity_times_mean_free_path_1e-16_ohm_m2": 13.5}, "ground_state": {"method": "r²SCAN", "program": "dft", "energy_above_hull_meV_per_atom": 0, "magnetic_order": "none"}, "notes_on_the_results": {"notes": ["The remaining notes are on the crystal's structure and ground state.", "Learned potentials relaxed some other structures of this formula and put them higher, and DFT didn't calculate them, so one may still be lower."]}, "run_times": {"this_property": ["r²SCAN single point with band energies, 3 runs (2 atoms, 686 k-points): from 5 s (bands at 60 k-points) to 7 s (bands at 140 k-points) on 4 vCPUs (AMD EPYC), summing to 18 s.", "BoltzTraP2, band interpolation and Boltzmann transport, 2 runs (2 atoms, 3 bands): 6 s (60 irreducible k-points) and 6 s (140 irreducible k-points) on 4 vCPUs (AMD EPYC).", "Together these used 2.0 vCPU-minutes."]}}